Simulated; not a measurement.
{"reaction": "Zr(NHEt)(NMe2)3 → Zr(NH2)(NMe2)3 + C2H4", "what": "Loss of an alkene from NHEt in tris(dimethylamido)(ethylamido)zirconium, in the gas", "ligands": {"NHEt": "ethylamido", "NMe2": "dimethylamido", "NH2": "amido"}, "about": "Each species is calculated as one uncharged molecule in vacuum, in its lowest form found, whatever its form in a real solid, liquid or vapour. Molecules are chosen to fill series, and some have never been made.", "series": ["Loss of an alkene from NHEt in M(NHEt)(NMe2)3, in the gas", "Loss of an alkene from X in Zr(NMe2)3X, in the gas"], "method": {"program": "The DFT code, in Gaussian basis sets, with all electrons and scalar relativity (X2C).", "structures": "Shapes, conformers and spins were searched with the learned potential OrbMol-v2. The lowest few of each spin were then relaxed in PBE0-D3(BJ), which also gave the harmonic vibrations. That used x2c-TZVPPall on C and H, and the energies' basis on other atoms.", "energies": "Single points on those structures, each with a search for lower electronic states, in x2c-TZVPPall (quadruple zeta from K on) with added diffuse functions, and with no counterpoise correction. Open shells are unrestricted, and so is a singlet where that lowers it. Each species has the spin that is lowest in ωB97M-V, which is the main method. ωB97M(2) is a double hybrid.", "CCSD(T)": "On restricted Hartree–Fock orbitals, in x2c-TZVPPall, plus MP2's change on going to x2c-QZVPPall with added diffuse functions. Hf to Hg instead have cc-pwCVTZ-PP and cc-pwCVQZ-PP, with core potentials. The valence is correlated, with any shells just under it, and the rest is frozen. It isn't extrapolated to a complete basis.", "thermal_terms": "An ideal gas at 1 bar, of rigid rotors with PBE0-D3(BJ)'s unscaled harmonic vibrations. The entropy of modes under about 100 cm⁻¹ is damped by Grimme's formula. Only one conformer counts, so entropies and free energies of floppy molecules are rough. All the methods share these terms, and the spin–orbit shift.", "charges_and_bond_orders": "Intrinsic charges and spin populations come from the DFT code's own form of intrinsic atomic orbitals, and bond orders are Wiberg–Mayer indices in similar orbitals.", "spin_orbit_coupling": "Its shift is that of self-consistent two-component PBE0, in a triple-zeta basis with spin–orbit core potentials on heavy atoms. A light degenerate radical has its first-order lowering instead, and a free F, Cl or Br atom has its hydride's shift plus that lowering (an atom's from the DFT code's built-in PBE atom)."}, "check_against_measurements": "This kind of step is unchecked, as the check had no such case. On 16 measured enthalpies of reductive elimination (of H2, CH4, SiH4 or a halogen, mostly from groups 13 and 14), ωB97M-V is off by a mean of 11 kJ/mol (3.7%), and passes the marks that were set beforehand.", "check_of_the_search": "Of 139 random reactions that were searched again, with 2.5 times the effort and other random starts, 0 of 263 species and 2 of 32 saddles came out over 4 kJ/mol lower. The largest fall in a barrier was 41 kJ/mol (13%). The reaction enthalpies moved by a mean of 0.1 kJ/mol (0.04%). That leaves out 1 whose repeat hadn't ended.", "products_less_reactants": {"enthalpy_at_298_K_kJ_per_mol": {"ωB97M-V": 65.6, "PBE0-D3(BJ)": 82.0, "r²SCAN-D4": 71.9, "ωB97M(2)": 68.6, "CCSD(T)": 64.3}, "agreement": "The 5 values agree on its sign. They span 18 kJ/mol, or 27% of ωB97M-V's.", "its_parts_kJ_per_mol": {"ωB97M-V electronic energy": 78.3, "spin–orbit shift": 0.0, "PBE0-D3(BJ) zero-point energy": -16.4, "heating to 298 K": 3.6}, "PBE0-D3(BJ)_entropy_at_298_K_J_per_mol_K": 169, "ωB97M-V_Gibbs_energy_at_1_bar_kJ_per_mol": {"298 K": 15, "500 K": -22, "700 K": -59}, "D3(BJ)_dispersion's_part_of_PBE0's_value_kJ_per_mol": 12.8}, "barrier": {"path": "One step, in the reactant's spin, in which a hydrogen moves from the alkyl group's second carbon to the ligand's donor atom, whose bond to that group breaks. No other mechanism was searched, and one may be faster.", "search": "It's the lowest found in 48 tries with the learned potential OrbMol-v2, refined in PBE0-D3(BJ). Only the potential's own saddle, which lies close by, was followed downhill to both sides.", "check_against_measurements": "This kind of step is unchecked, as the check had no such case. A check on 9 measured activation energies (of β-hydride elimination from alkyls of B, Al and Ga, and of the decay of SiH4, Si2H6 and GeH4) missed its marks, as only 5 gave a saddle in PBE0. With ωB97M-V added for such saddles, 9 of the same cases give one, and ωB97M-V is off by a mean of 10 kJ/mol (6.3%), and most on Si2H6, whose saddle lies under its products. Its changes between like molecules are 83% off, and too few are clear for a verdict.", "from_the_separate_reactants_to_the_saddle_without_tunnelling": {"enthalpy_at_298_K_kJ_per_mol": {"ωB97M-V": 270.8, "PBE0-D3(BJ)": 262.7, "r²SCAN-D4": 258.1, "ωB97M(2)": 272.2, "CCSD(T)": 269.7}, "agreement": "The 5 values agree on its sign. They span 14 kJ/mol, or 5% of ωB97M-V's.", "its_parts_kJ_per_mol": {"ωB97M-V electronic energy": 286.8, "spin–orbit shift": 0.0, "PBE0-D3(BJ) zero-point energy": -15.0, "heating to 298 K": -0.9}, "PBE0-D3(BJ)_entropy_at_298_K_J_per_mol_K": -4, "ωB97M-V_Gibbs_energy_at_1_bar_kJ_per_mol": {"298 K": 272, "500 K": 272, "700 K": 272}, "D3(BJ)_dispersion's_part_of_PBE0's_value_kJ_per_mol": -4.0}, "saddle_in_PBE0-D3(BJ)": {"imaginary_wavenumber_cm⁻¹": 1094, "breaking": [{"bond": "C–H", "length_Å": 1.698, "order": 0.31}, {"bond": "N–C", "length_Å": 1.539, "order": 0.89}], "forming": [{"bond": "N–H", "length_Å": 1.157, "order": 0.56}], "moving_hydrogen's_intrinsic_charge_e": 0.27, "centre's_intrinsic_charge_e": 1.38, "atoms_Å": "Zr 0.000 0.000 0.000; C -0.402 3.457 -2.049; C 0.778 2.675 -1.560; N 0.259 2.171 -0.201; H -0.223 4.527 -2.149; H -0.680 2.766 -0.523; H -0.869 3.060 -2.951; H 1.037 1.803 -2.174; H 1.698 3.239 -1.384; H 0.702 2.693 0.551; C -2.101 0.098 -1.993; N -0.846 -0.575 -1.737; C -0.435 -1.433 -2.814; H -2.349 0.799 -1.184; H -2.060 0.701 -2.908; H -2.934 -0.612 -2.082; H 0.516 -1.916 -2.580; H -0.310 -0.872 -3.751; H -1.173 -2.224 -3.004; C 2.307 -1.682 1.408; N 1.778 -0.931 0.301; C 2.725 -0.792 -0.781; H 1.565 -1.772 2.204; H 3.203 -1.207 1.832; H 2.591 -2.699 1.104; H 3.643 -0.284 -0.459; H 2.304 -0.196 -1.601; H 3.010 -1.766 -1.203; C -0.646 0.124 2.834; N -1.235 -0.275 1.578; C -2.603 -0.704 1.706; H 0.388 0.468 2.691; H -0.608 -0.705 3.554; H -1.196 0.951 3.302; H -3.238 0.090 2.122; H -2.691 -1.575 2.369; H -3.008 -0.985 0.733"}}, "rates": {"method": "Transition-state theory for this one path, with no tunnelling or recrossing. It's capped where the step or its reverse would outrun the collisions of hard spheres 5 Å across. It's the forward rate alone, in the high-pressure limit, so a small molecule at a reactor's pressure can be far slower, and a surface far faster. The rates aren't checked against measurements, and an error of 10 kJ/mol changes one 8-fold at 300 °C. The methods share their entropies, whose error can be tenfold too, and isn't in the spread.", "200 °C": {"log10_of_the_rate_per_s": {"ωB97M-V": -17.0, "PBE0-D3(BJ)": -16.1, "r²SCAN-D4": -15.6, "ωB97M(2)": -17.2, "CCSD(T)": -16.9}, "spread_across_methods_in_powers_of_ten": 1.6, "in_ωB97M-V": {"set_by": "the saddle", "ΔH_kJ_per_mol": 271, "log10_of_the_prefactor_of_exp(−ΔH/RT)_per_s": 12.9}}, "300 °C": {"log10_of_the_rate_per_s": {"ωB97M-V": -11.7, "PBE0-D3(BJ)": -11.0, "r²SCAN-D4": -10.6, "ωB97M(2)": -11.8, "CCSD(T)": -11.6}, "spread_across_methods_in_powers_of_ten": 1.3, "in_ωB97M-V": {"set_by": "the saddle", "ΔH_kJ_per_mol": 271, "log10_of_the_prefactor_of_exp(−ΔH/RT)_per_s": 13.0}}, "400 °C": {"log10_of_the_rate_per_s": {"ωB97M-V": -8.0, "PBE0-D3(BJ)": -7.3, "r²SCAN-D4": -7.0, "ωB97M(2)": -8.1, "CCSD(T)": -7.9}, "spread_across_methods_in_powers_of_ten": 1.1, "in_ωB97M-V": {"set_by": "the saddle", "ΔH_kJ_per_mol": 271, "log10_of_the_prefactor_of_exp(−ΔH/RT)_per_s": 13.1}}}, "species": [{"species": "Zr(NHEt)(NMe2)3", "name": "tris(dimethylamido)(ethylamido)zirconium", "formula": "C8H24N4Zr", "spin": "singlet", "starts_relaxed": {"by the learned potential": 40, "by DFT, until clearly higher": 2}, "in_PBE0-D3(BJ)": {"bonds_to_the_centre": [{"ligand": "NHEt", "count": 1, "distances_Å": {"Zr–N": 2.063}, "bond_order": 0.94, "relaxed_force_constant_N_per_m": 265, "ligand's_intrinsic_charge_e": -0.39}, {"ligand": "NMe2", "count": 2, "distances_Å": {"Zr–N": 2.042}, "bond_order": 0.96, "relaxed_force_constant_N_per_m": 274, "ligand's_intrinsic_charge_e": -0.33}, {"ligand": "NMe2", "count": 1, "distances_Å": {"Zr–N": 2.052}, "bond_order": 0.95, "relaxed_force_constant_N_per_m": 279, "ligand's_intrinsic_charge_e": -0.34}], "angles_degrees": {"N–Zr–N": [107, 108, 110, 111]}, "centre's_charge_e": {"intrinsic": 1.39, "Bader": 2.4}, "dipole_moment_D": 0.51, "highest_filled_level_eV": -5.76, "orbital_gap_eV": 5.46, "zero_point_energy_kJ_per_mol": 852.7, "entropy_at_298_K_J_per_mol_K": 632, "strongest_harmonic_infrared_bands_[cm⁻¹,km/mol]": [[544, 163], [982, 370], [1217, 137], [2961, 673], [2995, 300]], "atoms_Å": "Zr 0.000 0.000 0.000; C 2.518 3.332 -0.080; C 1.402 2.704 0.740; N 0.410 2.020 -0.062; H 2.114 4.073 -0.775; H 3.036 2.571 -0.666; H 3.247 3.836 0.560; H 1.844 1.980 1.436; H 0.940 3.477 1.371; H -0.029 2.661 -0.712; C -2.271 0.053 -1.835; N -0.987 -0.585 -1.689; C -0.677 -1.483 -2.766; H -2.475 0.723 -0.988; H -2.333 0.664 -2.748; H -3.096 -0.674 -1.867; H 0.303 -1.939 -2.612; H -0.660 -0.969 -3.738; H -1.414 -2.296 -2.845; C 2.286 -1.862 1.216; N 1.779 -0.988 0.193; C 2.749 -0.723 -0.841; H 1.526 -2.032 1.980; H 3.176 -1.441 1.709; H 2.579 -2.841 0.809; H 3.663 -0.257 -0.441; H 2.344 -0.036 -1.594; H 3.053 -1.639 -1.368; C -0.916 0.233 2.916; N -1.107 -0.457 1.666; C -2.202 -1.390 1.722; H -0.089 0.946 2.848; H -0.682 -0.464 3.734; H -1.809 0.800 3.216; H -3.151 -0.896 1.982; H -2.031 -2.173 2.475; H -2.339 -1.885 0.757"}}, {"species": "Zr(NH2)(NMe2)3", "name": "amidotris(dimethylamido)zirconium", "formula": "C6H20N4Zr", "spin": "singlet", "starts_relaxed": {"by the learned potential": 32, "by DFT, until clearly higher": 2}, "in_PBE0-D3(BJ)": {"bonds_to_the_centre": [{"ligand": "NH2", "count": 1, "distances_Å": {"Zr–N": 2.07}, "bond_order": 0.95, "relaxed_force_constant_N_per_m": 262, "ligand's_intrinsic_charge_e": -0.41}, {"ligand": "NMe2", "count": 3, "distances_Å": {"Zr–N": 2.043}, "bond_order": 0.95, "relaxed_force_constant_N_per_m": 265, "ligand's_intrinsic_charge_e": -0.33}], "angles_degrees": {"N–Zr–N": [107, 108, 110, 111, 112]}, "centre's_charge_e": {"intrinsic": 1.41, "Bader": 2.41}, "dipole_moment_D": 0.42, "highest_filled_level_eV": -5.82, "orbital_gap_eV": 5.48, "zero_point_energy_kJ_per_mol": 702.2, "entropy_at_298_K_J_per_mol_K": 582, "strongest_harmonic_infrared_bands_[cm⁻¹,km/mol]": [[410, 146], [982, 375], [1289, 159], [2962, 659], [2997, 293]], "atoms_Å": "Zr 0.000 0.000 0.000; N 1.607 -1.288 -0.212; H 2.558 -1.082 0.059; H 1.583 -2.242 -0.542; C -2.055 -2.051 -0.394; N -1.705 -0.996 0.524; C -2.602 -0.902 1.641; H -2.025 -3.044 0.078; H -1.359 -2.079 -1.244; H -3.060 -1.913 -0.818; H -3.633 -0.691 1.319; H -2.631 -1.834 2.225; H -2.294 -0.097 2.312; C 0.776 0.860 2.693; N 0.481 1.407 1.391; C 0.607 2.838 1.342; H 1.801 1.093 3.018; H 0.090 1.238 3.465; H 0.686 -0.234 2.689; H 0.377 3.204 0.340; H 1.624 3.168 1.599; H -0.078 3.331 2.047; C 0.710 1.404 -2.624; N -0.366 0.985 -1.761; C -1.658 1.259 -2.336; H 0.665 0.908 -3.606; H 0.687 2.488 -2.806; H 1.681 1.162 -2.184; H -1.806 2.335 -2.508; H -1.789 0.757 -3.307; H -2.456 0.917 -1.673"}}, {"species": "C2H4", "name": "ethylene", "formula": "C2H4", "smiles": "C=C", "spin": "singlet"}], "run_times": ["search over shapes, conformers and spins, with the learned potential OrbMol-v2, 3 runs (6 to 37 atoms): 14 to 655 s each on 4 vCPUs (AMD EPYC).", "PBE0-D3(BJ) relaxations and vibrations, in the DFT code, 2 runs (31 to 37 atoms): 309 to 1,051 s each on 16 vCPUs (AMD EPYC, Intel Xeon).", "single points in four functionals, with PBE0's charges and bond orders, in the DFT code, 3 runs (31 to 37 atoms): 116 to 397 s each on 16 vCPUs (AMD EPYC).", "PBE0-D3(BJ) relaxations and vibrations, in the DFT code (6 atoms): 10 s on 4 vCPUs (AMD EPYC).", "single points in four functionals, with PBE0's charges and bond orders, in the DFT code (6 atoms): 17 s on 4 vCPUs (AMD EPYC).", "PBE0 single points without and with spin–orbit coupling, in the DFT code, 2 runs (37 atoms): 36 to 41 s each on 16 vCPUs (AMD EPYC).", "CCSD(T) in a triple-zeta basis, and MP2 in a quadruple-zeta one, in the DFT code, 2 runs (37 atoms): 72 to 85 s each on one H200.", "PBE0 single points without and with spin–orbit coupling, in the DFT code (31 atoms): 22 s on 8 vCPUs (AMD EPYC).", "CCSD(T) in a triple-zeta basis, and MP2 in a quadruple-zeta one, in the DFT code (31 atoms): 65 s on one H100.", "PBE0 single points without and with spin–orbit coupling, in the DFT code (6 atoms): 3 s on 4 vCPUs (AMD EPYC).", "CCSD(T) in a triple-zeta basis, and MP2 in a quadruple-zeta one, in the DFT code (6 atoms): 5 s on 4 vCPUs (AMD EPYC).", "search for the saddle point, with the learned potential OrbMol-v2 (37 atoms): 1,499 s on 4 vCPUs (AMD EPYC).", "PBE0-D3(BJ) saddle search and vibrations, in the DFT code (37 atoms): 288 s on 16 vCPUs (AMD EPYC)."]}